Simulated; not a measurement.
{"formula": "Ta2VF12", "space_group": "P-1", "property": "surface energy and band edges", "of": {"face": "(0 1 1)", "termination": "F, with F at 0.68 Å and F at 1.49 Å beneath it as cut"}, "method": {"name": "r²SCAN+U+rVV10 (U = 1 eV on V) on a slab, with HSE06 for the band edges that are marked so", "program": "dft", "known_error": "Magnets with a gap are untested, and on ten faces of other crystals ionisation energies were on average 0.8 eV too low in r²SCAN and 0.4 eV off in HSE06, and up to 1.7 and 1.1 too low. No slab in those tests had a U."}, "notes": ["The slab was started in the crystal's magnetic order, and no other was tried at the face.", "Layers, chains or molecules can stay where the learned potential left them, with forces under the limit, so the outer atoms' moves are unsure.", "The moments are sizes, for each element's outermost atoms, however deep those lie. Each is within a sphere whose radius is about 0.4 of its atom's shortest bond, so a change in that bond at the face changes the value by that alone.", "The cut isn't flat, but goes round some atoms.", "The cut breaks 4.7 V–F (2.07 Å) bonds per nm², for the two new faces together.", "With a U, the d or f electrons at a face may have several states, and no other was sought.", "The slab is bare and stoichiometric. A learned potential (PET-OMat) chose its cut and starting positions, from which r²SCAN+U+rVV10 relaxed it, with its middle held. A reconstruction may have been missed.", "The remaining notes are on the crystal's structure and ground state.", "In our tests on five chlorides and bromides, the gap in r²SCAN with a U was up to 1.5 eV too narrow. We have tested no fluoride, whose gap may be several eV too narrow.", "With spin–orbit coupling a gap in r²SCAN+U+rVV10 is usually too narrow, so it needn't be nearer the real one than the gap without.", "r²SCAN+U+rVV10 can choose the wrong magnetic order, or give one to a crystal that really has none."], "caution": "The crystal's structure or ground state is in some doubt; see the notes after the results.", "structure": {"cell": {"a": 4.986, "b": 5.422, "c": 8.702, "alpha": 74.42, "beta": 90.01, "gamma": 63.45}, "sites": [["Ta", "2i", 0.2603, 0.517, 0.7269], ["V", "1a", 0, 0, 0], ["F", "2i", 0.0293, 0.2628, 0.4528], ["F", "2i", 0.0066, 0.7367, 0.8653], ["F", "2i", 0.0675, 0.2681, 0.8019], ["F", "2i", 0.4597, 0.7391, 0.0691], ["F", "2i", 0.4499, 0.7475, 0.7087], ["F", "2i", 0.5358, 0.2652, 0.6283]], "relaxed_in": "r²SCAN+U+rVV10 (U = 1 eV on V)", "starting_structure": "a guess, made by putting other elements into another crystal's structure, and relaxing or resizing it with learned potentials", "slab": {"atoms": 75, "thickness_A": 23.4, "surface_cell": {"a": 4.99, "b": 8.93, "gamma": 74.2}}}, "values": {"surface_energy_J_per_m2": 0.45, "ionisation_energy_eV": 6.22, "electron_affinity_eV": 4.16, "ionisation_energy_hse06_eV": 6.85, "electron_affinity_hse06_eV": 3.8, "gap_at_face_eV": 2.05, "tensile_surface_stress_averaged_over_directions_N_per_m": 0.2, "outer_atoms_move_out_from_slab_middle_A": {"F": -0.07}, "moment_within_spheres_of_topmost_atoms_μB": {"V": 2.23}, "their_moment_within_spheres_in_the_crystal_μB": {"V": 2.25}}, "ground_state": {"method": "r²SCAN+U+rVV10", "program": "dft", "energy_above_hull_meV_per_atom": 0, "magnetic_order": "ferromagnetic", "kind_of_order_is_decided_in_this_method": false}, "notes_on_the_results": {"notes": ["The values leave out spin–orbit coupling, which takes the crystal's gap from 2.05 to 1.95 eV, and can move both band edges.", "The remaining notes are on the crystal's structure and ground state.", "The crystal's relaxation moved far from the starting structure.", "The magnetic order is undecided, since the lowest states are too close to rank with confidence.", "The gap depends on the order: in r²SCAN+U+rVV10 and on the same k-points, another state, with opposed spins and no net moment, has a gap that is 0.06 eV wider."]}, "run_times": {"this_property": ["The learned potential PET-OMat, first guess at the structure, which DFT may not use (15 atoms): 17 s on 4 vCPUs (AMD EPYC).", "The learned potential PET-OMat, screening and relaxations of candidate slabs, 3 runs (at most 96 atoms): from 2.1 min (1 face) to 3.9 min (13 faces) on 16 vCPUs, summing to 8.1 min.", "r²SCAN+U+rVV10 relaxation in a fixed cell, 6 runs (spin-polarised, cell with vacuum): from 28 s (30 atoms, 12 k-points, 6 steps) to 3.7 min (45 atoms, 8 k-points, 19 steps) on 16 vCPUs (Intel Xeon), summing to 9.9 min.", "r²SCAN+U+rVV10 single point, 12 runs (spin-polarised): from 12 s (15 atoms, 60 k-points) to 1.7 min (75 atoms, 15 k-points, cell with vacuum) on 16 vCPUs (Intel Xeon), summing to 9.3 min.", "r²SCAN+U+rVV10 single point with band energies, 4 runs (spin-polarised): from 7 s (15 atoms, 40 k-points, bands at 1 k-point) to 6.0 min (75 atoms, 15 k-points, bands at 29 k-points, cell with vacuum) on 16 vCPUs (Intel Xeon), summing to 11 min.", "HSE06 single point with band energies (15 atoms, 40 k-points, bands at 7 k-points, spin-polarised): 54 s on 16 vCPUs (AMD EPYC).", "HSE06 single point, 3 runs (spin-polarised, cell with vacuum): from 89 s (30 atoms, 9 k-points) to 4.3 min (45 atoms, 6 k-points) on 16 vCPUs (Intel Xeon), summing to 10 min.", "Together these used 13 vCPU-hours.", "These runs were for 3 cuts of its faces together."]}}